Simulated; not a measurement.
{"material": "amorphous Ti₈₈Ta₁₂ oxide", "nominal_atomic_percent": {"O": 67.32, "Ta": 3.92, "Ti": 28.76}, "how_its_cells_were_made": "The learned potential PET-MAD-S 1.6 cooled 6 melts of about 101 atoms (starting temperature 2800 to 3400 K) at 62 to 74 K/ps, with its pressure corrected to DFT's, to 45% of their starting temperature, and then to 300 K in a few ps. VASP, in r²SCAN+rVV10 without spin, then relaxed each glass's atoms and volume at 0 K. Springs kept the hot anions from pairing. So fast a quench leaves more disorder than a real glass has, and the composition may really crystallise or unmix.", "cell": "Number 2 of 6. One cell's values scatter about the glass's.", "atoms_in_the_cell": {"O": 68, "Ta": 4, "Ti": 29}, "structure": {"method": "A learned potential's quench, last relaxed in r²SCAN+rVV10 by our DFT code.", "cubic_cell_side_angstrom": 10.488, "positions_angstrom": {"O": [[2.0, 0.26, 5.8], [2.87, 4.43, 8.39], [5.27, 6.5, 1.72], [4.41, 4.39, 3.19], [2.5, 1.89, 2.94], [3.94, 3.73, 6.07], [6.21, 1.39, 10.02], [0.8, 9.1, 3.97], [0.53, 3.38, 9.64], [6.91, 3.57, 6.31], [5.57, 9.08, 9.17], [7.37, 4.82, 0.7], [6.22, 5.79, 4.32], [1.97, 9.86, 2.11], [2.88, 5.68, 0.38], [0.86, 0.99, 0.46], [9.95, 4.99, 1.0], [1.32, 6.95, 2.07], [5.22, 3.86, 0.82], [5.72, 9.3, 1.45], [6.88, 0.87, 7.33], [8.5, 6.39, 9.11], [3.79, 0.71, 0.54], [4.1, 6.25, 6.55], [5.41, 3.57, 8.67], [7.47, 8.15, 3.3], [9.34, 7.72, 1.44], [9.53, 2.56, 6.52], [2.32, 5.53, 4.49], [6.32, 9.51, 5.25], [5.46, 1.75, 5.05], [7.18, 7.61, 0.48], [4.23, 1.28, 7.6], [8.03, 1.06, 4.75], [1.54, 2.09, 7.45], [7.22, 0.55, 2.27], [7.23, 3.37, 3.05], [0.77, 6.12, 9.59], [8.43, 5.75, 6.28], [1.6, 7.66, 6.08], [8.21, 2.53, 0.63], [5.07, 1.84, 2.45], [9.95, 2.32, 2.13], [8.07, 5.73, 2.67], [2.63, 7.51, 8.55], [3.49, 8.51, 0.31], [0.93, 8.73, 0.23], [4.91, 6.39, 9.45], [2.89, 3.27, 0.24], [9.9, 10.22, 6.15], [6.32, 7.3, 7.25], [3.84, 10.17, 4.04], [8.01, 9.23, 7.9], [4.0, 9.06, 6.81], [9.59, 1.12, 9.21], [8.46, 8.22, 5.63], [8.03, 3.7, 8.73], [1.35, 3.02, 5.18], [0.81, 5.04, 6.9], [10.1, 4.29, 3.57], [10.06, 6.85, 4.28], [1.72, 4.19, 2.23], [0.36, 1.1, 4.07], [4.21, 7.42, 4.15], [2.03, 0.01, 8.9], [10.14, 7.69, 7.48], [8.02, 10.11, 0.01], [9.54, 10.03, 2.02]], "Ta": [[8.18, 7.27, 7.5], [7.87, 10.23, 6.07], [5.31, 2.6, 6.69], [9.35, 0.96, 0.7]], "Ti": [[0.79, 1.67, 9.18], [6.79, 3.31, 10.01], [4.06, 4.53, 9.72], [8.59, 6.33, 0.46], [0.91, 5.74, 3.42], [0.03, 8.32, 5.49], [5.54, 0.64, 1.13], [8.49, 3.96, 7.01], [6.85, 10.29, 8.98], [7.77, 9.02, 1.74], [4.58, 7.37, 7.86], [2.06, 7.28, 10.35], [3.64, 3.14, 1.99], [2.4, 10.12, 0.31], [2.08, 0.15, 3.77], [1.26, 4.58, 0.28], [1.17, 6.69, 7.63], [0.34, 1.42, 5.91], [0.83, 2.82, 3.37], [0.43, 8.6, 2.11], [8.82, 3.87, 2.04], [2.11, 3.78, 6.76], [7.91, 6.68, 4.27], [6.1, 5.05, 2.37], [6.69, 1.73, 3.63], [4.19, 5.73, 4.74], [4.62, 8.95, 5.02], [5.28, 7.75, 0.41], [2.98, 0.06, 7.33]]}}, "density": {"method": "The volume that VASP's r²SCAN+rVV10 gave after the learned potential's quench.", "known_error": "It was 4% from the measured density (root mean square) in 45 oxide glasses and dense films.", "g_per_cm3": 4.61}, "thermal_conductivity": {"method": "Calculated by the harmonic theory of Allen and Feldman, in r²SCAN+rVV10 without spin, by our plane-wave PAW DFT code. That relaxed the cell's atoms again at its volume, to 0.003 eV/Å, and found its force constants by perturbation theory, at 500 eV and Γ. They were interpolated to 4×4×4 wavevectors, with the long-ranged forces of the Born charges. A mode's diffusivity sums its couplings to the others by the heat flux, and we gave that sum's delta function a Gaussian's standard deviation of 1.2 meV, which is four spacings of the lower half of the modes. The modes have Bose–Einstein statistics, and the structure is frozen at every temperature. Anharmonicity, the long free paths of sound waves, any electrons' heat and a film's interfaces are left out.", "known_error": "It usually reads low, and it failed its check on films. For about 55 bulk oxide glasses at room temperature, it gave a median 0.8 of the measured value, and 0.65 to 1.1 for eight in ten. About a quarter of those were measured as diffusivities, which we multiplied by our own heat capacities. For 19 oxide and nitride films the median was 0.8 too, but that range was 0.5 to 1.6, and it predicted the changes between one laboratory's films no better than assuming none. In–Zn and In–Ga–Zn oxides read 0.45 to 0.75, and no oxide of Hf or Zr could be checked. Other temperatures are nearly unchecked, and the cold values can be much lower still, as Si₃N₄'s was at 100 K.", "at_300_k_w_per_m_k": 1.1, "along_x_y_and_z_at_300_k_w_per_m_k": [1.07, 1.13, 1.09], "by_temperature_w_per_m_k": {"100 K": 0.466, "150 K": 0.7, "200 K": 0.876, "250 K": 1.0, "300 K": 1.1, "400 K": 1.21, "500 K": 1.28, "600 K": 1.32}}, "dielectric_response": {"method": "Perturbation theory in r²SCAN+rVV10 by our DFT code, on a shifted 2×2×2 mesh, with the ions' part from the harmonic modes at Γ. One soft mode can dominate that part in a cell.", "known_error": "These weren't themselves checked against measurements. In 356 oxide cells both constants were a median 2% above those of a method in VASP, whose static constant erred by about 25% against measured oxides. That one was 1.6 to 1.8 times too high for five of nine films with much La or Zr, and only 0.4 to 0.6 of the four highest measured constants, those of Nb₂O₅, SrTa₂O₆, LaLuO₃ and a bismuth borate.", "electronic_dielectric_constant": 5.57, "static_dielectric_constant": 28.5, "mean_born_charges_e": {"O": -2.69, "Ta": 6.71, "Ti": 5.37}}, "run_times": ["r²SCAN+rVV10 relaxation, perturbation theory with a field and Allen–Feldman sums in our DFT code (101 atoms): 506 s on 16 vCPUs (AMD EPYC)."]}